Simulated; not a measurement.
{"formula": "BaLaNiTe3", "space_group": "Cmcm", "property": "refractive index and optical absorption", "method": {"name": "r²SCAN+rVV10 by independent particles, moved to HSE06's gap, without excitons, local fields, phonons or spin–orbit coupling", "program": "dft", "known_error": "In our test on PbTe, whose gap spin–orbit coupling nearly closes, this method falsely made it a solar cell of 28% efficiency."}, "notes": ["Spin–orbit coupling, which is left out, may change the gap and this spectrum.", "HSE06 can open a false gap in a magnetic chalcogenide, pnictide or intermetallic compound of V, Cr, Fe, Co or Ni that is really a metal, or make a real gap far too wide: in one of our tests three times the measured one.", "The onsets share the error of HSE06's gap. In our tests on 44 magnetic insulators of 3d metals, HSE06 missed the measured gap, mostly an edge of absorption, by 0.7 eV on average, and was usually too wide.", "The remaining notes are on the crystal's structure and ground state.", "The ground state's band edges weren't searched for again with spin–orbit coupling, so its gap with that may be too wide. The ground state's two gaps alone don't show whether spin–orbit coupling has inverted the bands.", "r²SCAN's large moments can open a gap in a chalcogenide or pnictide of Fe, Co or Ni that is really a metal, as FeSe is, though a real gap may also be over twice as wide.", "r²SCAN+rVV10 can choose the wrong magnetic order, or give one to a crystal that really has none."], "caution": "Some of these results are doubtful; see the notes after them.", "values": {"refractive_index_at_long_wavelengths": 2.88, "electronic_permittivity": 8.3, "refractive_index_at_589_nm": 3.06, "refractive_index_at_589_nm_by_polarisation": {"along a": 3.25, "along b": 2.93, "along c": 3.0}, "birefringence_at_long_wavelengths": 0.223, "birefringence_at_589_nm": 0.323, "abbe_number": null, "onset_of_direct_absorption_at_1_per_μm_eV": 1.27, "onset_above_band_gap_eV": 0.31, "onset_of_direct_absorption_at_10_per_μm_eV": 1.51, "direct_absorption_at_589_nm_per_μm": 2.7, "efficiency_of_an_ideal_solar_cell_0.5_μm_thick_by_direct_absorption_percent": 22.2}, "structure": {"cell": {"a": 4.559, "b": 14.32, "c": 12.037}, "sites": [["Ba", "4c", 0, 0.2546, 0.25], ["La", "4a", 0, 0, 0], ["Ni", "4c", 0, 0.5352, 0.25], ["Te", "4c", 0, 0.9389, 0.25], ["Te", "8f", 0, 0.3564, 0.5732]], "relaxed_in": "r²SCAN+rVV10", "starting_structure": "a calculated one from the Alexandria database"}, "ground_state": {"method": "r²SCAN+rVV10", "program": "dft", "energy_above_hull_meV_per_atom": 105, "magnetic_order": "antiferromagnetic"}, "notes_on_the_results": {"notes": ["Spin–orbit coupling takes much of r²SCAN+rVV10's gap, so this spectrum, which lacks it, may be far from the real one.", "Every transition is moved up by 0.85 eV, which makes the least direct gap 1.25 eV, as in HSE06. The band gap in HSE06 is 0.96 eV, and without phonons nothing is absorbed between the two.", "The transition across r²SCAN+rVV10's least direct gap is weak: its Kane energy 2|p|²/m is 0.03 eV, as a mean over polarisations (0.01 along a, 0.00 along b and 0.09 along c). That is summed over the 2 transitions within about 0.03 eV of the lowest. The first transition at that point whose mean Kane energy is 1 eV or more lies 1.74 eV higher.", "Some polarisation reaches 1 per μm at 1.25 eV, and at 1.42 eV all of them do, a spread of 0.17 eV. By axis, it is first reached at 1.42 eV along a, 1.36 eV along b and 1.25 eV along c.", "Up to 8 eV, the mean ε₂, smoothed by 0.1 eV, has peaks of 3.7 at 1.6 eV, 9.5 at 3.3 eV and 9.0 at 5.5 eV.", "Light of 589 nm lies above the direct gap, so the index there is the real part of a complex one, which we haven't tested and which can change fast with the wavelength. The mean index rises by 0.4606 from 656 to 486 nm, for an Abbe number of 4.5, which doesn't count, since the crystal absorbs at or near those wavelengths.", "Sunlight (AM1.5G) offers 50.3 mA/cm² above the band gap of 0.96 eV, of which a film 500 nm thick on a mirror, with no reflection at its front, absorbs 36.3 by direct transitions. With only the radiative loss of a perfect absorber with that gap, a film's efficiency would be 22.2%. That is as uncertain as the absorption near the edge.", "The shift exceeds the gap that it corrects, so the strength of the absorption near the edge is uncertain. Where that absorption is strong, the index is uncertain too, even at long wavelengths. In a magnet one shift for all transitions is crude, and those within an ion's own shell, which colour many such crystals, are missing. Its magnetic order, with its orbitals, has less symmetry than the given structure, and so adds to any difference between polarisations. Domains, or warmth, would average that part out. If p, d or f levels of Te form a band edge, spin–orbit coupling mixes them, which can brighten a weak or forbidden transition, though not one that parity forbids, and can shrink the spread between polarisations. r²SCAN+rVV10 misplaces the f levels of La, so the transitions from or to them are unreliable.", "The order of its spins splits polarisations that the given structure makes alike, so the spread of the onsets is unsure, and the birefringence may owe something to that order."]}, "run_times": {"this_property": ["HSE06 single point with band energies, 2 runs (24 atoms, 12 k-points, bands at 8 k-points, spin-polarised): 2.2 to 2.6 min each on 32 vCPUs (Intel Xeon).", "PBEsol+U single point, 2 runs (24 atoms, 4 k-points, spin-polarised): 23 to 29 s each on 4 vCPUs (Intel Xeon).", "PBEsol+U search for the lowest filling of the orbitals (24 atoms, 4 k-points, spin-polarised, light settings): 97 s on 4 vCPUs (Intel Xeon).", "r²SCAN+rVV10 single point with independent-particle optics (24 atoms, 160 k-points, 80-point k-mesh for the optics, 397 bands, k·p interpolation between the k-points, spin-polarised): 13 min on 16 vCPUs (Intel Xeon).", "r²SCAN+rVV10 single point with independent-particle optics (24 atoms, 160 k-points, 1 k-point for the optics, 120 empty bands, spin-polarised): 25 min on 16 vCPUs (Intel Xeon).", "Together these used 13 vCPU-hours."]}}